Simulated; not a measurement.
{"formula": "MoO3", "space_group": "Pc", "property": "spontaneous polarisation and its reversal", "method": {"name": "r²SCAN, by the Berry phase along a path from a relaxed non-polar structure, at 0 K", "program": "The DFT code, with our own scripts for that structure, the path, the branch and the barrier", "known_error": "In our tests on 22 ferroelectric phases, the polarisation at 0 K was typically 28% from the one measured at finite temperature and usually too high, by half or more in all five with barriers under 5 meV per atom. At worst it was 6.6 times the measured one in SrBi₂Ta₂O₉ and 3.5 times in Sn₂P₂S₆, or 1.9 and 2.3 times other published values, which we took up only after seeing those misses. No measurement tests the barrier or the field."}, "notes": ["The polarisation is the change from the reference, a non-polar structure halfway to the reversed crystal, on the one branch that the Berry phase follows over 10 points of a path from there to the crystal, which are interpolated and not relaxed. It is the charge that this route carries, and one that moves other atoms, or turns whole molecules, can give another size or the opposite sign.", "The components add as vectors along the cell's oblique axes, and so aren't projections.", "The reference was relaxed with its symmetry held, and is given with its own axes, origin and order of sites.", "The ideal field comes from the path's steepest slope of the energy against the polarisation, with the whole crystal turning over at once. Real crystals switch at far lower fields, by moving the walls between domains, if they don't break down first.", "Of five far references that were found, DFT was given only the one that a learned potential, PET-OMat, chose after relaxing each itself. No value here is the potential's.", "The remaining notes are on the crystal's structure and ground state.", "The gap in r²SCAN is typically 20 to 30% too narrow, by our tests."], "caution": "Some of these results are doubtful; see the notes after them.", "values": {"spontaneous_polarisation_μC_per_cm2": 96.5, "switching_barrier_upper_bound_meV_per_atom": 74.4, "polar_well_depth_upper_bound_meV_per_atom": -14.7, "ideal_switching_field_upper_bound_MV_per_cm": 36.2, "its_components_along_the_axes_μC_per_cm2": {"a": -118, "c": -66.3}, "quanta_between_branches_μC_per_cm2": {"a": 39.4, "c": 68.0}, "shifts_along_the_polarisation_Å": {"Mo1": 0.35, "Mo2": 0.29, "O1": 0.17, "O2": 0.09, "O3": -0.27, "O4": 0.26, "O5": -0.16, "O6": -0.1}, "reference_band_gap_eV": 1.86, "reference_energy_above_the_crystal_meV_per_atom": -10.4, "reference_structure": {"space_group": "Pnma", "cell": {"a": 5.588, "b": 7.289, "c": 5.537}, "sites": [["Mo", "4c", 0.0841, 0.25, 0.0071], ["O", "4a", 0, 0, 0], ["O", "4c", 0.2471, 0.25, 0.2722], ["O", "4c", 0.3047, 0.25, 0.7892]]}}, "structure": {"cell": {"a": 5.341, "b": 5.375, "c": 9.215, "beta": 124.83}, "sites": [["Mo", "2a", 0, 0.2418, 0], ["Mo", "2a", 0.4997, 0.2448, 0.4857], ["O", "2a", 0.2611, 0.4668, 0.4858], ["O", "2a", 0.3242, 0.0316, 0.9849], ["O", "2a", 0.3841, 0.2579, 0.264], ["O", "2a", 0.7641, 0.2426, 0.7688], ["O", "2a", 0.8202, 0.4669, 0.0487], ["O", "2a", 0.8862, 0.0355, 0.5488]], "relaxed_in": "r²SCAN", "starting_structure": "a calculated one from the Materials Project"}, "ground_state": {"method": "r²SCAN", "program": "dft", "energy_above_hull_meV_per_atom": 15, "magnetic_order": "none"}, "notes_on_the_results": {"notes": ["The shifts of the crystal's sites run from the reference to the crystal, and are measured from the mean of the O atoms. The largest shift in any direction is 0.57 Å, of Mo.", "Barrier to reversal: at most 74.4 meV per atom, which is the rise out of the reference, since that lies lower. The crystal needs only 64.0 meV per atom, or less, to fall into it, over a hump at 36% of the way. The points between the two are interpolated and not relaxed, and another route could be easier.", "The path has a gap at every point that was calculated.", "Another reference, in space group Pnna, lies 14.7 meV per atom below the crystal, so the crystal is at best metastable, and its polar well's depth is negative by at least that much. Its unrelaxed path's barrier is 61.9 meV per atom from the crystal's side and 76.5 from that lower structure's. It gives the same polarisation.", "Another reference, in space group Pnma, lies 90.5 meV per atom above the crystal. Its unrelaxed path's barrier is 90.5 meV per atom. It gives the same polarisation.", "The search went on to far references, which take a large shear, or a shift of over 1.2 Å for some atom or 0.56 Å as a root mean square. Their paths' values are printed only for comparison, since a real crystal may well not switch by so long a route.", "A far one, in space group Pnma, lies 90.5 meV per atom above the crystal. Its unrelaxed path's barrier is 496 meV per atom, and it carries 57.2 μC/cm².", "The reference lies below the crystal, so the crystal is at best metastable.", "The remaining notes are on the crystal's structure and ground state.", "The crystal's relaxation began in space group P1 with 16 atoms in the primitive cell, and ended within 0.03 Å of the higher symmetry of space group Pc.", "The crystal lies 15 meV per atom above another structure of this formula, one from the Materials Project in space group P2_1/c."]}, "run_times": {"this_property": ["r²SCAN relaxation, 8 runs (16 atoms): from 9 s (96 k-points, 4 steps) to 18 s (96 k-points, 6 steps) on 16 vCPUs (AMD EPYC), summing to 1.7 min.", "r²SCAN single point, 2 runs (16 atoms, 200 k-points): 13 to 14 s each on 4 vCPUs (AMD EPYC).", "r²SCAN single point with band energies, 6 runs (16 atoms): from 8 s (48 k-points, bands at 73 k-points) to 12 s (108 k-points, bands at 204 k-points) on 16 vCPUs (AMD EPYC), summing to 59 s.", "r²SCAN single point with band energies, 3 runs (16 atoms): from 10 s (48 k-points, bands at 31 k-points) to 16 s (108 k-points, bands at 10 k-points) on 4 vCPUs (AMD EPYC), summing to 36 s.", "r²SCAN single point with Berry-phase polarisation, 2 runs (16 atoms, 180 k-points): 48 to 53 s each on 4 vCPUs (AMD EPYC).", "r²SCAN single point with Berry-phase polarisation, 37 runs (16 atoms): from 25 s to 63 s (both of those: 245 k-points) on 16 vCPUs (AMD EPYC), summing to 24 min.", "The learned potential PET-OMat, screening of polarisation-switching paths (16 atoms, 5 paths): 62 s on 4 vCPUs (AMD EPYC).", "Together these used 7.4 vCPU-hours."]}}